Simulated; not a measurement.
{"formula": "Cu2ZnSnTe3Se", "space_group": "Cm", "property": "lattice thermal conductivity", "of": {"temperature_K": 600}, "method": {"name": "the phonons' Boltzmann equation with three-phonon, four-phonon and isotope scattering but none by electrons, and wave-like tunnelling between branches, on forces from r²SCAN+rVV10", "program": "The DFT code, phono3py 4.13 and FourPhonon 1.3, with our own scripts for the force constants", "known_error": "In our tests near 300 K, some in PBEsol, crystals that were too anharmonic for this method or had imaginary modes came out at 0.3 to 4 times the measured value."}, "notes": ["Te and Se are ordered here on sites with like surroundings, over which a real sample may mix them at random. The conductivity is the ordered model's. Scattering by disorder is left out, so the disordered alloy's may be several times lower, above all where it mixes unlike masses.", "An element's sites are numbered in the order in which the structure lists them.", "The supercells' electrons are smeared by 0.2 eV, which weakens any anomaly that comes from the Fermi surface.", "Wavevectors q are in the reciprocal axes of the conventional cell.", "The values leave out spin–orbit coupling.", "The remaining notes are on the crystal's structure and ground state.", "r²SCAN+rVV10 puts Cu's and Ag's filled d levels too high, so such a compound's gap is typically 0.6 to 1.1 eV too narrow, and can close."], "caution": "Some of these results are doubtful; see the notes after them.", "structure": {"cell": {"a": 8.444, "b": 8.486, "c": 7.312, "beta": 125.16}, "sites": [["Cu", "4b", 0, 0.2371, 0], ["Zn", "2a", 0.48, 0, 0.4782], ["Sn", "2a", 0.0043, 0, 0.483], ["Te", "2a", 0.5993, 0, 0.2122], ["Te", "4b", 0.1306, 0.2619, 0.7618], ["Se", "2a", 0.1218, 0, 0.2209]], "relaxed_in": "r²SCAN+rVV10", "starting_structure": "a calculated one from the Open Quantum Materials Database"}, "values": {"conductivity_W_per_m_K": null}, "ground_state": {"method": "r²SCAN+rVV10", "program": "dft", "energy_above_hull_meV_per_atom": 42, "magnetic_order": "none"}, "notes_on_the_results": {"notes": ["The conductivity isn't settled, since in displacements as large as thermal motion's at 600 K the cubic forces are 31.7% of the harmonic ones, and we trust force constants of the lattice at rest only up to 30%. Its phonons' widths are on average 4.3% of their frequencies. The fitted force constants give no imaginary phonon.", "The solution itself came to 3.46 W/(m K), as a mean over directions. That and the figures below may be far off, and count as no values. In our tests, crystals that were too anharmonic mostly came out at 0.4 to 0.9 times their measured conductivities, but CuI at 4 times. The force constants were fitted to the forces in 178 randomly displaced supercells, without the long-range forces of Born charges, which need a gap.", "By direction, the solution came to 3.63 W/(m K) along a, 3.56 along b and 3.39 along c, and its principal values are 3.19, 3.56 and 3.63. The lowest lies 7° from the normal to a and b.", "In r²SCAN+rVV10 the crystal has no gap, or one of under 0.1 eV. Heat that electrons carry, which is most of a good metal's, is left out, and so is their scattering of phonons. In our test, InAs, InSb and black phosphorus, whose calculated gaps are under 0.1 eV, came within 13% of their measured conductivities. Cu, TiC and θ-TaN came within 15% of the lattice's part in published calculations that have that scattering, but W was 4 times as high. Al was about 2 to 3.5 times as high as published even without it. TiN, HfN, TaC and NbC, which were checked for their high values, were 4 to 9 times as high as published lattice parts.", "The heat capacity is 1.53 MJ/(m³ K). In displacements as large as classical thermal motion's, the cubic forces are 32% of the harmonic ones. The strongest bonds set that figure, which says little of a loosely held atom. Over all the modes, most of which carry little heat, the phonons' widths are on average 4.3% of their frequencies, and would be 2.0% without four-phonon scattering. Four-phonon collisions make 26% of the scattering of those that carry the heat.", "Half of the heat is carried by phonons below 30 cm⁻¹, and nine tenths below 71, in a spectrum that reaches 217. Half is carried by free paths of over 60 nm, in modes that hold 0.74% of the heat capacity. Half is carried by phonons that are faster than 1.9 km/s, and half by those that live longer than 27 ps. These medians follow whichever modes still carry the heat, so more scattering can raise them.", "By frequency, 26% of the heat is carried below 20 cm⁻¹, and from there, in steps of 10 cm⁻¹, the shares are 24, 16, 12, 7, 6, 3 and 3%, with 5% above 90. By branch, counted from the lowest at each wavevector, the first 6 carry 29, 26, 24, 2, 3 and 4%, and the other 18 together 14%.", "These are the 8 modes with the largest shares of the heat on this mesh of 1,458 wavevectors, each with its number of equivalent wavevectors, its frequency, speed and lifetime, and their joint share: branch 3 at q = (1/9, 1/9, −1/9), ×4, 26 cm⁻¹, 3.8 km/s, 59 ps, 2.1%; branch 3 at q = (1/9, 0, −1/9), ×2, 22 cm⁻¹, 4.0 km/s, 80 ps, 2.0%; branch 3 at q = (0, 1/9, 0), ×2, 18 cm⁻¹, 4.0 km/s, 100 ps, 2.0%; branch 3 at q = (1/9, 1/9, 0), ×4, 26 cm⁻¹, 3.7 km/s, 52 ps, 1.8%; branch 3 at q = (1/9, 0, 0), ×2, 22 cm⁻¹, 4.0 km/s, 72 ps, 1.8%; branch 3 at q = (0, 0, 1/9), ×2, 22 cm⁻¹, 3.5 km/s, 89 ps, 1.8%; branch 1 at q = (1/9, 1/9, 0), ×4, 12 cm⁻¹, 2.2 km/s, 140 ps, 1.7%; branch 3 at q = (0, 1/9, 1/9), ×4, 30 cm⁻¹, 3.9 km/s, 44 ps, 1.7%. The modes nearest Γ also stand for the longer waves that the mesh misses, so their shares, and those of the lowest frequencies, depend on the mesh. The four-phonon rates are sampled at random, so the lifetime and share of a mode that is scattered mostly that way can be far off.", "It would be 37% higher without four-phonon scattering, 1% higher with one isotope of each element, and 1% lower by relaxation times, which treat every collision as resisting the flow. Tunnelling between modes gives 4% of it, or 0.15 W/(m K), which is left out of the shares of the heat above. Our own correction for the longest sound waves, which phono3py's mesh samples poorly, gives 12% of the conductivity. In grains of 100 nm, whose walls scatter every phonon, it is 2.09 W/(m K), or 60% as much. Of the heat in those grains, tunnelling aside, half is carried below 42 cm⁻¹ and nine tenths below 84, and the lowest three branches carry 65%. With the bulk crystal's tunnelling, the conductivity within such a grain is 2.24 W/(m K) along a, 2.20 along b and 1.98 along c. Tunnelling isn't calculated again for the mean values without four-phonon scattering, with one isotope of each element and in grains, but is held at 0.15 W/(m K).", "By the fitted force constants, the lowest optical mode at Γ is 51 cm⁻¹, moving the atoms mostly along a, with 42% of its kinetic energy on Te (29% on Te2 and 14% on Te1), 22% on Cu, 17% on Sn and 11% on Zn; and the lowest mode of the waves that double the cell, at q = (1, 0, 1/2), is 36 cm⁻¹, moving the atoms mostly along a, with 63% of its kinetic energy on Te (62% on Te2) and 37% on Cu. Under 40 cm⁻¹ the fit can be off by tens of cm⁻¹, and can hide a weak instability.", "At 600 K its phonons are strongly damped. Heat then also shifts their frequencies, which is left out, and can change the value by a third or more.", "A separate calculation of its harmonic spectrum, by frozen waves, found no imaginary mode at its own wavevectors."]}, "run_times": {"this_property": ["Drawing of randomly displaced supercells: 2 s on 4 vCPUs (AMD EPYC).", "r²SCAN+rVV10 single point, 182 runs: from 15 s (32 atoms, 16 k-points) to 1.7 min (40 atoms, 60 k-points) on 16 vCPUs, summing to 1.7 h.", "phono3py and FourPhonon, phonon Boltzmann transport with three-phonon scattering and randomly sampled four-phonon processes, after a fit of force constants to given forces (8 atoms, 1,458 three-phonon q-points): 4.5 min on 16 vCPUs (AMD EPYC).", "Together these used 29 vCPU-hours."]}}